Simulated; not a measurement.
{"formula": "Sr2PdAg3Ga4", "space_group": "P-4m2", "property": "orbital make-up of the electronic states", "method": {"name": "r²SCAN, with Löwdin's projections of the states", "program": "our DFT code", "known_error": "In our tests on 61 crystals, our DFT code and VASP agreed within 0.05 eV on a centre and 1 point on a share nine times in ten, but another choice of orbitals often changes a share by 10 to 60% of itself, and typically moves a centre by 0.1 eV, or by 0.3 for an early metal's d and 0.7 for a metal's p."}, "notes": ["Our DFT code projects the states on free atoms' orbitals, made orthogonal by Löwdin's method, and our own script averages over energy, so counts and shares are approximate.", "A shell's centre is the mean energy of the middle 80% of its filled states, over all its element's atoms, and its marks are the means around their 10% and 90% points. Its count includes its share of the bonds, so a formally empty shell has one too.", "Energies are from the Fermi level, and states are counted down to −12 eV, or −17 for Ga 4s and Ga 4p. A shell may have gaps between its marks, so its centre is a mean and needn't be a level. Weight in a distant band can pull a mark far out, and the centre too.", "Densities of states are of both spins, and are converged to about 5%, except beside narrow peaks and in dips. Those at the Fermi level are averaged over about 0.1 eV, so beside a steep edge they take in its tail.", "The rest of the states lies in shells that aren't named, such as most elements' outer s, or in no orbital, as between the atoms. Most metals' empty p shells aren't projected on, so their neighbours' counts and shares take in part of that weight.", "The empty d shell of Sr is projected on for the shares, and not for the counts.", "The d shell of Sr is wide enough to take in part of the neighbours' states, so its weight at the Fermi level can be too high."], "values": {"filled_shells": {"Pd 4d": {"electrons_per_atom": 9.4, "centre_eV": -3.15, "lower_mark_eV": -4.3, "upper_mark_eV": -2.0}, "Ag 4d": {"electrons_per_atom": 9.7, "centre_eV": -5.34, "lower_mark_eV": -6.1, "upper_mark_eV": -4.4}, "Ga 4s": {"electrons_per_atom": 1.4, "centre_eV": -6.2, "lower_mark_eV": -8.3, "upper_mark_eV": -1.7}, "Ga 4p": {"electrons_per_atom": 2.5, "centre_eV": -2.44, "lower_mark_eV": -6.0, "upper_mark_eV": -0.3}}, "states_at_the_fermi_level_per_eV_per_atom": 0.5, "mean_states_per_eV_per_atom_in_ranges_from_the_fermi_level": {"−1.5 to 0 eV": 0.45, "−0.3 to 0 eV": 0.49, "0 to 0.3 eV": 0.45, "0 to 1.5 eV": 0.4}, "shares_at_the_fermi_level_percent": {"Ga 4p": 55, "Sr 4d": 22, "Pd 4d": 5, "Ag 4d": 5, "Ga 4s": 4, "the rest": 8}, "states_at_the_fermi_level_per_eV_per_atom_of_its_element": {"Sr 4d": 0.56, "Pd 4d": 0.26, "Ag 4d": 0.079, "Ga 4s": 0.054, "Ga 4p": 0.7}}, "structure": {"cell": {"a": 4.437, "c": 10.857}, "sites": [["Sr", "2g", 0, 0.5, 0.2478], ["Pd", "1a", 0, 0, 0], ["Ag", "1b", 0.5, 0.5, 0], ["Ag", "2g", 0, 0.5, 0.6376], ["Ga", "1c", 0.5, 0.5, 0.5], ["Ga", "1d", 0, 0, 0.5], ["Ga", "2g", 0, 0.5, 0.8814]], "relaxed_in": "r²SCAN", "starting_structure": "a calculated one from the Alexandria database"}, "ground_state": {"method": "r²SCAN", "program": "our DFT code", "energy_above_hull_meV_per_atom": 64, "magnetic_order": "none"}, "notes_on_the_results": {"notes": ["Within 1.5 eV of the Fermi level the density of states, per eV and atom and averaged over about 0.1 eV, is highest (0.51) at −0.45 eV. Within 1.5 eV of the Fermi level it is lowest (0.34) at the lower end of that range."]}, "run_times": {"this_property": ["Our DFT code, r²SCAN single point with density of states, 2 runs (10 atoms, 256 k-points, 1,350-point k-mesh for the density of states): 38 to 39 s each on 16 vCPUs (AMD EPYC).", "Of these, the runs added for the analysis of the shells (methods run: r²SCAN) used 10 vCPU-minutes.", "Of these, the runs added for the analysis of the Fermi level (methods run: r²SCAN) used 10 vCPU-minutes.", "A calculation may also rest on runs that weren't added for it."]}}